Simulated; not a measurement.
{"defect": "a dangling bond on Si, backed by three Si (a centre of the Pb family)", "passivant": "H", "place": "0.9 Å into the Si from interface 1, Si(001) under SiO₂", "stack": "SiO₂ on Si(001) (model 3)", "series": ["one dangling bond's passivants (at H106, a dangling bond on Si, backed by three Si (a centre of the Pb family)) in a stack of SiO₂ on Si(001) (model 3), by the passivant", "H on the dangling bonds in a stack of SiO₂ on Si(001) (model 3)", "H, at the dangling bond that H106 leaves in a stack of SiO₂ on Si(001) (model 3), and in stacks of the same bonding, by the channel's share of Ge"], "model": "The clean cell has 208 atoms and is 10.9 × 10.9 Å in the plane. It repeats 18 Å of Si and 12 Å of amorphous SiO₂, with no vacuum. In the plane the Si has r²SCAN's lattice constant (a = 5.444 Å). The film is one small, fully bonded network of about 2.2 g/cm³, which stands in for the glass. The channel's atoms with one, two and three bonds to O number 2, 5 and 2 at interface 1, and 2, 5 and 0 at interface 2. The cell is one of 48 networks that were annealed by switching bonds under a model of springs, with six H atoms on chosen sorts of site. The learned potential PET-MAD relaxed the lowest, and r²SCAN chose among eight for a low energy, a clean gap, a small field in the channel and a usual density. The cell was aged until 47 anneals and pushes with PET-MAD proposed nothing that r²SCAN put 0.01 eV lower. r²SCAN then relaxed its atoms and its period. A real interface has many local structures, and this is only one. The disorder of so small a cell leaves a built-in field of about 0.5 V/nm in the film, in HSE06, which shifts its levels with depth.", "method": "Plane-wave PAW DFT in our DFT code, with waves that fade out about a cutoff of 510 eV and end at 561, the one k-point (¼, ¼, ¼) and 0.01 eV of Gaussian smearing. The meta-GGA r²SCAN and the screened hybrid HSE06 each relaxed all the atoms, at a fixed lattice. The learned potential PET-MAD, which knows no charge, relaxed 10 starts of the bare defect and 12 with the passivant, and proposed their forms. Rough neutral single points, and then the relaxed states' orbitals, suggested which charges could be stable with the Fermi level between about -1.6 and 2.7 eV on HSE06's scale below. No charge past ±4 was tried, nor past ±2 in a cell that differs from the clean one only by an O atom or an added H. r²SCAN relaxed the likeliest forms, and any that were built by rule, with the charge +1, 0 or −1 when bare and 0 with the passivant. In each charge that the passivated one held, it also relaxed any new form among the lowest two that another learned potential found from those forms and 32 or more distortions. HSE06 relaxed the lowest of them, and further starts. Each charge's lowest state was then solved again with a free spin and a search for lower electronic states. A charge counts only if it stays at the defect, and its periodic images are removed by this study's own solution of Komsa and Pasquarello's model for layered dielectrics. The single points are only of the charges that HSE06 holds. So small a cell can't show a shallow level. A layer's band edges are calculated apart, in the same functional on a k-mesh, and lined up by the potential at its inner atoms. They are the bulk material's, and lack a thin layer's confinement, though a monolayer's are those of the lone sheet. A crystal's have r²SCAN's shift from spin–orbit coupling, which nothing else has, and a glass's lie in the tails of its bands. No energy has vibrations or temperature.", "known_errors": "Against 10 measured activation energies of H₂'s reaction with dangling bonds and of the H's loss, with zero-point terms, HSE06 was 0.35 eV off on average (16% of their size). That missed our marks, but beat predicting no change between like cases. The others' mean misses were: HISS 0.36 eV (17%), r²SCAN 0.39 eV (18%). At the Si and Ge of a channel, its barriers counted from H₂ in the gas were on average 0.33 eV too low (21%), and its energies to free an H atom 0.48 eV too high (18%). Some of the measured barriers count from H₂ dissolved in the oxide, which could move that first error by 0.1 eV (6%) either way. Those are all in Si, SiGe, SiC or SiO₂, and no other material's, passivant's or step's energy was checked. r²SCAN's anharmonic X–H stretches were on average 2.6% from 12 measured ones, some of them on free surfaces. That failed our check, as it did no better between like cases than predicting no change. Against 10 measured levels of dangling bonds at Si and SiC under SiO₂, HSE06 was 0.58 eV off on average (28% of the gap). That failed our check, as it did no better between like cases than predicting no change. On Si its +1/0 levels were on average 0.31 eV too low (28%), and its 0/−1 levels 0.13 eV too high (12%). On SiC those of a C adatom over a second-layer C, which may not be the measured centre, were 2.01 eV too high (62%). Against 46 measured levels of main-group defects in bulk crystals, placed in the middle of such stacks' channels, HSE06 gave a value for 43, and was 0.13 eV off on average (7% of the gap). That missed our marks, but beat predicting no change between like cases. Against 24 measured levels of transition metals placed likewise, HSE06 was 0.18 eV off on average (13% of the gap). That passed our check. Against 9 measured levels in insulators, which are less surely assigned, HSE06 gave a value for 7, and was 0.54 eV off on average (8% of the insulator's calculated gap), mostly too low. That missed our marks, but beat predicting no change between like cases. Against 36 measured valence offsets at insulators, HSE06 was 0.73 eV off on average (36% of their size), mostly too low. That missed our marks, but beat predicting no change between like cases. HSE06's isotropic hyperfine couplings were a median of 22% from 9 measured ones. That missed our marks, but beat predicting no change between like cases. This stack's HSE06 barrier for holes from Si into amorphous SiO₂, as a mean over its interfaces, is 0.69 eV (15%) under the median of 4 laboratories' measurements. This stack's HSE06 barrier for electrons from the valence edge of Si into amorphous SiO₂, as a mean over its interfaces, is 0.55 eV (13%) under the median of 2 laboratories' measurements. A 4×4 k-mesh moved r²SCAN's formation energies of seven defects by up to 0.03 eV (about 1%) in a stack on Si that is 12 Å wide, and a Si vacancy's by 0.18 eV (about 5%) in one of 11 Å. The search for forms had one round unless the method says two, and it can miss a lower one, above all in a glass. After one round, a harder search put some charge over 0.1 eV lower in r²SCAN in 18 of 70 random defects, by 0.55 eV on average (19% of those formation energies) and up to 1.3. After two, a third round did so in 8 of 50 others, by 0.47 eV on average (23% of those formation energies) and up to 1.0. A state with fewer than two unpaired electrons had our DFT code's light search for lower electronic states, and its standard one lowered none of 180 such states. In 139 defects, VASP's r²SCAN levels on the same structures differed by 0.02 eV on average (0.8% of the first layer's HSE06 gap). In 73 cases drawn at random, a wider search from another seed found a passivated form over 0.1 eV lower in r²SCAN for 21, by up to 3.44 eV (74% of its binding energy). In 69 cases, VASP's r²SCAN binding energy on the same structures differed by 0.03 eV on average (0.5%).", "notes": ["The passivated site is the clean stack's own, which was built round this H.", "In each charge the search preferred forms in which the passivant stays as a cap on that atom. One with other bonds can be lower.", "The lone interstitial: In HSE06's charge +1 it brings the new bonds Si55–H209 and Si64–H209. In HSE06's charge −1 it brings the new bond Si64–H209.", "Bare: At a level outside the gap of Si, one of the two charges would in time give its carrier to those bands. It stays at the defect here, since this thin cell's gap is wider or its own atoms hold it.", "With the passivant: No other charge was run, as no form had an orbital at the defect that could take one in that range. This cell can't show a shallow level."], "conventions": "Edges, levels and orbitals count from each functional's own valence edge of Si, where that layer comes nearest to the bare defect, though a lone interstitial inside that layer counts from the edge at its own place. A built-in field makes that edge vary with depth, which moves any energy that changes the charge. A binding energy is what it takes to remove the passivant, and a reaction energy is negative where passivation gives energy off. An energy at an edge or at mid-gap has the Fermi level there in Si, and each defect in its lowest held charge. Atoms keep their numbers in the clean stack, added ones follow those, and z runs across the layers. Each near atom is at its periodic image nearest the defect, so a bond may cross the cell's edge. An IAO charge is an atom's charge in our DFT code's intrinsic atomic orbitals.", "band_edges_eV": {"HSE06": {"Si": {"valence": 0.0, "conduction": 1.13}, "amorphous SiO₂": {"valence": -3.42, "conduction": 4.05}}, "HISS": {"Si": {"valence": 0.0, "conduction": 1.41}, "amorphous SiO₂": {"valence": -3.92, "conduction": 4.62}}, "TASK": {"Si": {"valence": 0.0, "conduction": 1.0}, "amorphous SiO₂": {"valence": -3.24, "conduction": 5.26}}, "r²SCAN": {"Si": {"valence": 0.0, "conduction": 0.76}, "amorphous SiO₂": {"valence": -2.85, "conduction": 3.52}}, "G₀W₀ from HSE06, in the bulk crystal, on HSE06's scale, with no like correction to the defect's levels": {"known_error": "G₀W₀'s edges aren't shown to be better than the hybrids'. It has no vertex terms or vibrations, its gap of Si is 1.41 eV, or 26% over the 1.12 measured at room temperature, and a start from r²SCAN made seven crystals' gaps 6 to 15% narrower.", "Si": {"valence": -0.55, "conduction": 0.86}}}, "binding_energy_eV": {"against a free H atom": {"with both in charge 0": {"HSE06": 3.44, "HISS": 3.5, "r²SCAN": 3.44}, "at the valence edge": {"HSE06": 3.44, "HISS": 3.43, "r²SCAN": 3.44}, "at mid-gap": {"HSE06": 3.44, "HISS": 3.5, "r²SCAN": 3.44}, "at the conduction edge": {"HSE06": 3.16, "HISS": 3.29, "r²SCAN": 3.28}}, "against interstitial H, as found at one place 8.3 Å into the Si": {"at the valence edge, where HSE06 gives that the charge +1": {"HSE06": 2.06, "r²SCAN": 2.18}, "at mid-gap, where HSE06 gives that the charge +1": {"HSE06": 2.62, "r²SCAN": 2.56}, "at the conduction edge, where HSE06 gives that the charge −1": {"HSE06": 2.17, "r²SCAN": 2.34}}}, "reaction_energy_at_mid-gap_eV": {"exchanging atoms with H₂ molecules": {"HSE06": -1.17, "HISS": -1.24, "r²SCAN": -1.11}}, "effect on the gap of Si": {"bare, it has a deep level in the gap; with the passivant, it is neutral across the gap": ["HSE06", "HISS", "r²SCAN"]}, "lowest_held_charges_as_the_Fermi_level_rises_through_that_gap": {"bare": {"HSE06": ["0", "−1"], "HISS": ["+1", "0", "−1"], "TASK": ["0", "−1"], "r²SCAN": ["0", "−1"]}, "passivated": {"HSE06": ["0"], "HISS": ["0"], "r²SCAN": ["0"]}}, "charge_transition_levels_eV": {"bare": {"+1/0": {"HSE06": -0.01, "HISS": 0.08, "TASK": -0.31, "r²SCAN": -0.15}, "0/−1": {"HSE06": 0.85, "HISS": 1.19, "TASK": 0.57, "r²SCAN": 0.59}}, "passivated": "No deep level was found."}, "agreement_of_the_functionals": {"spread_of_the_binding_energy_at_mid-gap": "0.06 eV, or 2% of HSE06's binding energy", "all_give_the_reaction_with_the_elements_one_sign": true, "all_give_one_effect_on_the_gap": true}, "bare_at_mid-gap_in_HSE06": [{"charge": "0", "net_spin_moment_mu_B": 1, "atoms": [{"atom": "Si100", "bonds_angstrom": {"Si105": 2.3, "Si92": 2.311, "Si93": 2.343}, "bond_angles_degrees": [102.0, 113.5, 113.9], "iao_charge": -0.08, "iao_charge_in_the_clean_stack": 0.04}], "largest_move_of_a_host_atom_angstrom": {"within 5 Å": 0.04, "beyond": 0.02}, "hirshfeld_spins": {"Si100": 0.57}, "hyperfine_couplings_MHz": [{"atom": "Si100", "isotope": "Si-29", "isotropic": -283.9, "principal_values": [-422.6, -215.1, -214.2]}, {"atom": "Si103", "isotope": "Si-29", "isotropic": -29.8, "principal_values": [-42.0, -24.3, -23.2]}, {"atom": "Si84", "isotope": "Si-29", "isotropic": -27.3, "principal_values": [-38.1, -22.2, -21.5]}, {"atom": "Si105", "isotope": "Si-29", "isotropic": 20.3, "principal_values": [10.5, 24.2, 26.2]}], "localised_orbitals": [{"eV": 1.25, "spin": "down", "filling": 0.0, "share_on_the_near_atoms": 0.77, "largest_shares": {"Si100": 0.42}}], "included_correction_for_periodic_images_eV": 0.0}], "passivated_in_HSE06": [{"charge": "0", "net_spin_moment_mu_B": 0, "atoms": [{"atom": "Si100", "bonds_angstrom": {"H106": 1.488, "Si105": 2.307, "Si92": 2.325, "Si93": 2.361}, "bond_angles_degrees": [101.3, 108.5, 110.2, 111.2, 112.0, 113.0], "iao_charge": 0.04, "iao_charge_in_the_clean_stack": 0.04}, {"atom": "H106", "bonds_angstrom": {"Si100": 1.488}, "iao_charge": -0.06, "iao_charge_in_the_clean_stack": -0.06}], "distances_across_the_defect_angstrom": {"Si100–H106": 1.49}, "largest_move_of_a_host_atom_angstrom": {"within 5 Å": 0.0, "beyond": 0.0}, "included_correction_for_periodic_images_eV": 0.0, "near_atoms_angstrom": {"H106": [-0.46, 0.47, 0.36], "Si100": [0.46, -0.47, -0.36], "Si105": [1.82, -1.56, 1.15], "Si92": [-0.73, -1.92, -1.73], "Si93": [2.03, 0.81, -1.57], "O174": [2.43, -0.28, 2.0], "O107": [-2.5, 1.66, -1.12], "O108": [-1.22, 3.4, -0.01], "O200": [1.22, -2.58, 2.3], "Si82": [0.65, 2.2, -2.86], "Si83": [-2.12, -0.66, -3.11], "Si97": [-2.74, 2.81, 0.0], "Si99": [-1.76, -3.54, -0.37], "O172": [1.12, 1.58, 3.52], "O197": [-3.26, 2.05, 1.32], "Si89": [-3.56, 0.65, -1.86], "Si90": [-0.51, 3.77, -1.49], "Si103": [3.35, -2.97, 0.02], "Si84": [0.73, -3.2, -3.04]}}], "hydrogen's_vibrations_in_r²SCAN": {"charge": "0", "stretches_with_only_that_bond's_atoms_moving_per_cm": [{"bond": "Si100–H106", "length_angstrom": 1.49, "with_H": {"harmonic": 2180, "anharmonic_fundamental": 2113}, "with_D": {"harmonic": 1568, "anharmonic_fundamental": 1533}}], "harmonic_modes_of_its_H_with_all_other_atoms_held_per_cm": [588, 609, 2145], "their_zero_point_energy_eV": {"H": 0.207, "D": 0.147}}, "run_times": ["r²SCAN relaxation in our DFT code, 35 runs (207 to 209 atoms): 37 to 818 s each on 16 vCPUs (AMD EPYC, Intel Xeon).", "search of the defect's forms with the learned potential PET-MAD, 4 runs (207 to 209 atoms): 206 to 268 s each on 16 vCPUs (AMD EPYC, Intel Xeon).", "r²SCAN single point with a search for lower states in our DFT code, 8 runs (207 to 209 atoms): 64 to 292 s each on 16 vCPUs (AMD EPYC, Intel Xeon).", "r²SCAN rough single points on the proposed forms in our DFT code, 8 runs (207 to 209 atoms): 13 to 121 s each on 16 vCPUs (AMD EPYC, Intel Xeon).", "HSE06 relaxation in our DFT code, 2 runs (208 atoms): 17 to 21 s each on one H200.", "HSE06 single point with a search for lower states in our DFT code, 5 runs (207 to 208 atoms): 24 to 36 s each on one H200.", "HSE06 relaxation in our DFT code, 7 runs (207 to 209 atoms): 138 to 896 s each on 16 vCPUs (AMD EPYC, Intel Xeon, Intel Xeon 6975P-C, Intel Xeon Platinum 8488C).", "HISS single point with a search for lower states in our DFT code, 5 runs (207 to 208 atoms): 42 to 58 s each on one H200.", "TASK single point with a search for lower states in our DFT code, 4 runs (207 to 208 atoms): 72 to 153 s each on 16 vCPUs (AMD EPYC).", "relaxations with a learned potential, and not DFT, 7 runs (208 to 209 atoms): 4 to 12 s each on one shared H100.", "r²SCAN displacements of hydrogen in our DFT code (208 atoms): 173 s on 16 vCPUs (AMD EPYC).", "HSE06 single point with a search for lower states in our DFT code, 3 runs (209 atoms): 700 to 925 s each on 16 vCPUs (AMD EPYC)."]}